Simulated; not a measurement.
{"series": "On β-ZrF₄(100), SiCl₄ hands one Cl after another to one Zr atom", "what_changes": "the number that the atom has already", "about": "These values are gathered from the members' own records, and the series may have further members that aren't given here. A pair of members is compared in the methods that have both. The methods disagree on it if two put it in opposite orders, each by more than any stated margin, and it's otherwise too close to tell if one is within that margin. Signs are counted likewise. A percentage is null where the mean size is within the margin. Agreement between methods doesn't show that they're right.", "quantities": [{"quantity": "the barrier from the lowest earlier minimum on the surface to the saddle, in eV", "methods_and_checks": ["A model of a step in thermal atomic layer etching. Materials and reagents are varied systematically, so this pair needn't be a known or workable etch. A star marks what is bound to the surface. Each gas is the one written molecule, though some would condense or form dimers, as those of Al and Ga do strongly. Plane-wave PAW DFT on slabs in the DFT code, with no zero-point terms. A learned potential proposed the structures, r²SCAN+rVV10 converged them, and any other method is a single point on those. This sort missed our check against the temperatures at which chlorosilanes begin to exchange Cl for F on fluoride powders, which tests only an order. Over 14 cases, the path's highest point over the free reagent in r²SCAN+rVV10 put 16 of 22 like pairs (73%) in the measured order, where the mark was 75% and chance gives 50%. No other reagent or sort of surface was tested. Si(CH₃)₄, which doesn't react, lay above SiCl₄ on 5 of the 5 fluorides that have both values, where the mark was 5 of 6. No single step's measured barrier was found. RPBE has no dispersion term, so can put a state that dispersion binds, as it does a large adsorbed molecule, far too high. The methods' agreement is therefore also counted without it. A search with twice the effort and another seed led DFT to a highest saddle or a product over 0.1 eV lower in 8 of 28 repeated cases (by up to 1.19 eV), and to another sort of outcome in 3. On bare oxides alone, it found a lower one in 4 of 7. "], "members": [{"member": "0", "note": "F* + SiCl₄ → Cl* + SiFCl₃. Si goes to a terminal F that isn't bonded to that Zr atom. Its own record lists a doubt.", "r²SCAN+rVV10": 0.84, "HSE06-D3(BJ)": 0.88, "rev-vdW-DF2": 0.9, "RPBE": 1.17, "ωB97M-V": 0.86}, {"member": "1", "note": "F* + SiCl₄ → Cl* + SiFCl₃. Si goes to a terminal F that isn't bonded to that Zr atom.", "r²SCAN+rVV10": 0.86, "HSE06-D3(BJ)": 0.89, "rev-vdW-DF2": 0.89, "RPBE": 1.16, "ωB97M-V": 0.88}, {"member": "2", "note": "F* + SiCl₄ → Cl* + SiFCl₃. Si goes to a bridging F of the same Zr atom. The forms with several ligands are from one search alone. Its starting surface may be metastable. Its own record lists a doubt.", "r²SCAN+rVV10": 1.56, "HSE06-D3(BJ)": 1.68, "rev-vdW-DF2": 1.54, "RPBE": 1.95, "ωB97M-V": 1.6}], "agreement": {"margin": 0.03, "all methods but RPBE": {"on_each_member's_sign": {"agree": 3, "disagree": 0}, "on_each_pair's_order": {"agree": 2, "disagree": 0, "too_close_to_tell": 1}}, "all methods": {"on_each_member's_sign": {"agree": 3, "disagree": 0}, "on_each_pair's_order": {"agree": 2, "disagree": 0, "too_close_to_tell": 1}}, "HSE06-D3(BJ) against r²SCAN+rVV10": {"on_each_member's_sign": {"agree": 3, "disagree": 0}, "on_each_pair's_order": {"agree": 2, "disagree": 0, "too_close_to_tell": 1}, "mean_difference": 0.0633, "mean_absolute_difference_as_percent_of_the_mean_size": 5.8, "mean_absolute_difference_in_changes_between_members_as_percent_of_their_mean_size": 12.5}, "rev-vdW-DF2 against r²SCAN+rVV10": {"on_each_member's_sign": {"agree": 3, "disagree": 0}, "on_each_pair's_order": {"agree": 2, "disagree": 0, "too_close_to_tell": 1}, "mean_difference": 0.0233, "mean_absolute_difference_as_percent_of_the_mean_size": 3.4, "mean_absolute_difference_in_changes_between_members_as_percent_of_their_mean_size": 11.1}, "ωB97M-V against r²SCAN+rVV10": {"on_each_member's_sign": {"agree": 3, "disagree": 0}, "on_each_pair's_order": {"agree": 2, "disagree": 0, "too_close_to_tell": 1}, "mean_difference": 0.0267, "mean_absolute_difference_as_percent_of_the_mean_size": 2.5, "mean_absolute_difference_in_changes_between_members_as_percent_of_their_mean_size": 2.8}, "RPBE against r²SCAN+rVV10": {"on_each_member's_sign": {"agree": 3, "disagree": 0}, "on_each_pair's_order": {"agree": 2, "disagree": 0, "too_close_to_tell": 1}, "mean_difference": 0.34, "mean_absolute_difference_as_percent_of_the_mean_size": 31.3, "mean_absolute_difference_in_changes_between_members_as_percent_of_their_mean_size": 12.5}}}, {"quantity": "the largest rise on the whole way from the reactants to the products, any desorption included, in eV", "methods_and_checks": ["A model of a step in thermal atomic layer etching. Materials and reagents are varied systematically, so this pair needn't be a known or workable etch. A star marks what is bound to the surface. Each gas is the one written molecule, though some would condense or form dimers, as those of Al and Ga do strongly. Plane-wave PAW DFT on slabs in the DFT code, with no zero-point terms. A learned potential proposed the structures, r²SCAN+rVV10 converged them, and any other method is a single point on those. This sort missed our check against the temperatures at which chlorosilanes begin to exchange Cl for F on fluoride powders, which tests only an order. Over 14 cases, the path's highest point over the free reagent in r²SCAN+rVV10 put 16 of 22 like pairs (73%) in the measured order, where the mark was 75% and chance gives 50%. No other reagent or sort of surface was tested. Si(CH₃)₄, which doesn't react, lay above SiCl₄ on 5 of the 5 fluorides that have both values, where the mark was 5 of 6. No single step's measured barrier was found. RPBE has no dispersion term, so can put a state that dispersion binds, as it does a large adsorbed molecule, far too high. The methods' agreement is therefore also counted without it. A search with twice the effort and another seed led DFT to a highest saddle or a product over 0.1 eV lower in 8 of 28 repeated cases (by up to 1.19 eV), and to another sort of outcome in 3. On bare oxides alone, it found a lower one in 4 of 7. "], "members": [{"member": "0", "note": "F* + SiCl₄ → Cl* + SiFCl₃. Si goes to a terminal F that isn't bonded to that Zr atom. Its own record lists a doubt.", "r²SCAN+rVV10": 0.84, "HSE06-D3(BJ)": 0.88, "rev-vdW-DF2": 0.9, "RPBE": 1.84, "ωB97M-V": 0.86}, {"member": "1", "note": "F* + SiCl₄ → Cl* + SiFCl₃. Si goes to a terminal F that isn't bonded to that Zr atom.", "r²SCAN+rVV10": 0.86, "HSE06-D3(BJ)": 0.89, "rev-vdW-DF2": 0.89, "RPBE": 1.82, "ωB97M-V": 0.88}, {"member": "2", "note": "F* + SiCl₄ → Cl* + SiFCl₃. Si goes to a bridging F of the same Zr atom. No deeper bound state was searched for in this case. A rearrangement probably hides the desorption's cost, so it may be far too low. The forms with several ligands are from one search alone. Its starting surface may be metastable. Its own record lists a doubt.", "r²SCAN+rVV10": 1.56, "HSE06-D3(BJ)": 1.68, "rev-vdW-DF2": 1.54, "RPBE": 2.46, "ωB97M-V": 1.6}], "agreement": {"margin": 0.03, "all methods but RPBE": {"on_each_member's_sign": {"agree": 3, "disagree": 0}, "on_each_pair's_order": {"agree": 2, "disagree": 0, "too_close_to_tell": 1}}, "all methods": {"on_each_member's_sign": {"agree": 3, "disagree": 0}, "on_each_pair's_order": {"agree": 2, "disagree": 0, "too_close_to_tell": 1}}, "HSE06-D3(BJ) against r²SCAN+rVV10": {"on_each_member's_sign": {"agree": 3, "disagree": 0}, "on_each_pair's_order": {"agree": 2, "disagree": 0, "too_close_to_tell": 1}, "mean_difference": 0.0633, "mean_absolute_difference_as_percent_of_the_mean_size": 5.8, "mean_absolute_difference_in_changes_between_members_as_percent_of_their_mean_size": 12.5}, "rev-vdW-DF2 against r²SCAN+rVV10": {"on_each_member's_sign": {"agree": 3, "disagree": 0}, "on_each_pair's_order": {"agree": 2, "disagree": 0, "too_close_to_tell": 1}, "mean_difference": 0.0233, "mean_absolute_difference_as_percent_of_the_mean_size": 3.4, "mean_absolute_difference_in_changes_between_members_as_percent_of_their_mean_size": 11.1}, "ωB97M-V against r²SCAN+rVV10": {"on_each_member's_sign": {"agree": 3, "disagree": 0}, "on_each_pair's_order": {"agree": 2, "disagree": 0, "too_close_to_tell": 1}, "mean_difference": 0.0267, "mean_absolute_difference_as_percent_of_the_mean_size": 2.5, "mean_absolute_difference_in_changes_between_members_as_percent_of_their_mean_size": 2.8}, "RPBE against r²SCAN+rVV10": {"on_each_member's_sign": {"agree": 3, "disagree": 0}, "on_each_pair's_order": {"agree": 2, "disagree": 0, "too_close_to_tell": 1}, "mean_difference": 0.953, "mean_absolute_difference_as_percent_of_the_mean_size": 87.7, "mean_absolute_difference_in_changes_between_members_as_percent_of_their_mean_size": 13.9}}}, {"quantity": "the saddle's energy from the gas, in eV", "methods_and_checks": ["A model of a step in thermal atomic layer etching. Materials and reagents are varied systematically, so this pair needn't be a known or workable etch. A star marks what is bound to the surface. Each gas is the one written molecule, though some would condense or form dimers, as those of Al and Ga do strongly. Plane-wave PAW DFT on slabs in the DFT code, with no zero-point terms. A learned potential proposed the structures, r²SCAN+rVV10 converged them, and any other method is a single point on those. This sort missed our check against the temperatures at which chlorosilanes begin to exchange Cl for F on fluoride powders, which tests only an order. Over 14 cases, the path's highest point over the free reagent in r²SCAN+rVV10 put 16 of 22 like pairs (73%) in the measured order, where the mark was 75% and chance gives 50%. No other reagent or sort of surface was tested. Si(CH₃)₄, which doesn't react, lay above SiCl₄ on 5 of the 5 fluorides that have both values, where the mark was 5 of 6. No single step's measured barrier was found. RPBE has no dispersion term, so can put a state that dispersion binds, as it does a large adsorbed molecule, far too high. The methods' agreement is therefore also counted without it. A search with twice the effort and another seed led DFT to a highest saddle or a product over 0.1 eV lower in 8 of 28 repeated cases (by up to 1.19 eV), and to another sort of outcome in 3. On bare oxides alone, it found a lower one in 4 of 7. "], "members": [{"member": "0", "note": "F* + SiCl₄ → Cl* + SiFCl₃. Si goes to a terminal F that isn't bonded to that Zr atom. Its own record lists a doubt.", "r²SCAN+rVV10": 0.28, "HSE06-D3(BJ)": 0.33, "rev-vdW-DF2": 0.55, "RPBE": 1.84, "ωB97M-V": 0.29}, {"member": "1", "note": "F* + SiCl₄ → Cl* + SiFCl₃. Si goes to a terminal F that isn't bonded to that Zr atom.", "r²SCAN+rVV10": 0.31, "HSE06-D3(BJ)": 0.32, "rev-vdW-DF2": 0.54, "RPBE": 1.82, "ωB97M-V": 0.3}, {"member": "2", "note": "F* + SiCl₄ → Cl* + SiFCl₃. Si goes to a bridging F of the same Zr atom. The forms with several ligands are from one search alone. Its starting surface may be metastable. Its own record lists a doubt.", "r²SCAN+rVV10": 1.0, "HSE06-D3(BJ)": 1.06, "rev-vdW-DF2": 1.13, "RPBE": 2.46, "ωB97M-V": 1.02}], "agreement": {"margin": 0.03, "all methods but RPBE": {"on_each_member's_sign": {"agree": 3, "disagree": 0}, "on_each_pair's_order": {"agree": 2, "disagree": 0, "too_close_to_tell": 1}}, "all methods": {"on_each_member's_sign": {"agree": 3, "disagree": 0}, "on_each_pair's_order": {"agree": 2, "disagree": 0, "too_close_to_tell": 1}}, "HSE06-D3(BJ) against r²SCAN+rVV10": {"on_each_member's_sign": {"agree": 3, "disagree": 0}, "on_each_pair's_order": {"agree": 2, "disagree": 0, "too_close_to_tell": 1}, "mean_difference": 0.04, "mean_absolute_difference_as_percent_of_the_mean_size": 7.5, "mean_absolute_difference_in_changes_between_members_as_percent_of_their_mean_size": 6.9}, "rev-vdW-DF2 against r²SCAN+rVV10": {"on_each_member's_sign": {"agree": 3, "disagree": 0}, "on_each_pair's_order": {"agree": 2, "disagree": 0, "too_close_to_tell": 1}, "mean_difference": 0.21, "mean_absolute_difference_as_percent_of_the_mean_size": 39.6, "mean_absolute_difference_in_changes_between_members_as_percent_of_their_mean_size": 19.4}, "ωB97M-V against r²SCAN+rVV10": {"on_each_member's_sign": {"agree": 3, "disagree": 0}, "on_each_pair's_order": {"agree": 2, "disagree": 0, "too_close_to_tell": 1}, "mean_difference": 0.00667, "mean_absolute_difference_as_percent_of_the_mean_size": 2.5, "mean_absolute_difference_in_changes_between_members_as_percent_of_their_mean_size": 4.2}, "RPBE against r²SCAN+rVV10": {"on_each_member's_sign": {"agree": 3, "disagree": 0}, "on_each_pair's_order": {"agree": 2, "disagree": 0, "too_close_to_tell": 1}, "mean_difference": 1.51, "mean_absolute_difference_as_percent_of_the_mean_size": 284.9, "mean_absolute_difference_in_changes_between_members_as_percent_of_their_mean_size": 13.9}}}, {"quantity": "the adsorption energy, in eV", "methods_and_checks": ["A model of a step in thermal atomic layer etching. Materials and reagents are varied systematically, so this pair needn't be a known or workable etch. A star marks what is bound to the surface. Each gas is the one written molecule, though some would condense or form dimers, as those of Al and Ga do strongly. Plane-wave PAW DFT on slabs in the DFT code, with no zero-point terms. A learned potential proposed the structures, r²SCAN+rVV10 converged them, and any other method is a single point on those. This sort missed our check against the temperatures at which chlorosilanes begin to exchange Cl for F on fluoride powders, which tests only an order. Over 14 cases, the path's highest point over the free reagent in r²SCAN+rVV10 put 16 of 22 like pairs (73%) in the measured order, where the mark was 75% and chance gives 50%. No other reagent or sort of surface was tested. Si(CH₃)₄, which doesn't react, lay above SiCl₄ on 5 of the 5 fluorides that have both values, where the mark was 5 of 6. No single step's measured barrier was found. RPBE has no dispersion term, so can put a state that dispersion binds, as it does a large adsorbed molecule, far too high. The methods' agreement is therefore also counted without it. A search with twice the effort and another seed led DFT to a highest saddle or a product over 0.1 eV lower in 8 of 28 repeated cases (by up to 1.19 eV), and to another sort of outcome in 3. On bare oxides alone, it found a lower one in 4 of 7. "], "members": [{"member": "0", "note": "F* + SiCl₄ → Cl* + SiFCl₃. Its own record lists a doubt.", "r²SCAN+rVV10": -0.56, "HSE06-D3(BJ)": -0.55, "rev-vdW-DF2": -0.35, "RPBE": 0.68, "ωB97M-V": -0.57}, {"member": "1", "note": "F* + SiCl₄ → Cl* + SiFCl₃.", "r²SCAN+rVV10": -0.55, "HSE06-D3(BJ)": -0.57, "rev-vdW-DF2": -0.35, "RPBE": 0.67, "ωB97M-V": -0.58}, {"member": "2", "note": "F* + SiCl₄ → Cl* + SiFCl₃. The forms with several ligands are from one search alone. Its starting surface may be metastable. Its own record lists a doubt.", "r²SCAN+rVV10": -0.56, "HSE06-D3(BJ)": -0.62, "rev-vdW-DF2": -0.41, "RPBE": 0.51, "ωB97M-V": -0.58}], "agreement": {"margin": 0.03, "all methods but RPBE": {"on_each_member's_sign": {"agree": 3, "disagree": 0}, "on_each_pair's_order": {"agree": 0, "disagree": 0, "too_close_to_tell": 3}}, "all methods": {"on_each_member's_sign": {"agree": 0, "disagree": 3}, "on_each_pair's_order": {"agree": 0, "disagree": 0, "too_close_to_tell": 3}}, "HSE06-D3(BJ) against r²SCAN+rVV10": {"on_each_member's_sign": {"agree": 3, "disagree": 0}, "on_each_pair's_order": {"agree": 0, "disagree": 0, "too_close_to_tell": 3}, "mean_difference": -0.0233, "mean_absolute_difference_as_percent_of_the_mean_size": 5.4, "mean_absolute_difference_in_changes_between_members_as_percent_of_their_mean_size": null}, "rev-vdW-DF2 against r²SCAN+rVV10": {"on_each_member's_sign": {"agree": 3, "disagree": 0}, "on_each_pair's_order": {"agree": 0, "disagree": 0, "too_close_to_tell": 3}, "mean_difference": 0.187, "mean_absolute_difference_as_percent_of_the_mean_size": 33.5, "mean_absolute_difference_in_changes_between_members_as_percent_of_their_mean_size": null}, "ωB97M-V against r²SCAN+rVV10": {"on_each_member's_sign": {"agree": 3, "disagree": 0}, "on_each_pair's_order": {"agree": 0, "disagree": 0, "too_close_to_tell": 3}, "mean_difference": -0.02, "mean_absolute_difference_as_percent_of_the_mean_size": 3.6, "mean_absolute_difference_in_changes_between_members_as_percent_of_their_mean_size": null}, "RPBE against r²SCAN+rVV10": {"on_each_member's_sign": {"agree": 0, "disagree": 3}, "on_each_pair's_order": {"agree": 0, "disagree": 0, "too_close_to_tell": 3}, "mean_difference": 1.18, "mean_absolute_difference_as_percent_of_the_mean_size": 211.4, "mean_absolute_difference_in_changes_between_members_as_percent_of_their_mean_size": null}}}, {"quantity": "the reaction energy, in eV", "methods_and_checks": ["A model of a step in thermal atomic layer etching. Materials and reagents are varied systematically, so this pair needn't be a known or workable etch. A star marks what is bound to the surface. Each gas is the one written molecule, though some would condense or form dimers, as those of Al and Ga do strongly. Plane-wave PAW DFT on slabs in the DFT code, with no zero-point terms. A learned potential proposed the structures, r²SCAN+rVV10 converged them, and any other method is a single point on those. This sort missed our check against the temperatures at which chlorosilanes begin to exchange Cl for F on fluoride powders, which tests only an order. Over 14 cases, the path's highest point over the free reagent in r²SCAN+rVV10 put 16 of 22 like pairs (73%) in the measured order, where the mark was 75% and chance gives 50%. No other reagent or sort of surface was tested. Si(CH₃)₄, which doesn't react, lay above SiCl₄ on 5 of the 5 fluorides that have both values, where the mark was 5 of 6. No single step's measured barrier was found. RPBE has no dispersion term, so can put a state that dispersion binds, as it does a large adsorbed molecule, far too high. The methods' agreement is therefore also counted without it. A search with twice the effort and another seed led DFT to a highest saddle or a product over 0.1 eV lower in 8 of 28 repeated cases (by up to 1.19 eV), and to another sort of outcome in 3. On bare oxides alone, it found a lower one in 4 of 7. "], "members": [{"member": "0", "note": "F* + SiCl₄ → Cl* + SiFCl₃. The surface after is in the lowest form that was found with the ligand on that atom, and not the path's own. Its own record lists a doubt.", "r²SCAN+rVV10": -0.29, "rev-vdW-DF2": -0.21, "RPBE": -0.08, "HSE06-D3(BJ)": -0.26, "ωB97M-V": -0.25}, {"member": "1", "note": "F* + SiCl₄ → Cl* + SiFCl₃. The surface after is in the lowest form that was found with the ligand on that atom, and not the path's own.", "r²SCAN+rVV10": -0.2, "rev-vdW-DF2": -0.1, "RPBE": 0.15, "HSE06-D3(BJ)": -0.18, "ωB97M-V": -0.2}, {"member": "2", "note": "F* + SiCl₄ → Cl* + SiFCl₃. The forms with several ligands are from one search alone. Its starting surface may be metastable. Other bonds changed too, so its value isn't this step's."}], "agreement": {"margin": 0.03, "all methods but RPBE": {"on_each_member's_sign": {"agree": 2, "disagree": 0}, "on_each_pair's_order": {"agree": 1, "disagree": 0}}, "all methods": {"on_each_member's_sign": {"agree": 1, "disagree": 1}, "on_each_pair's_order": {"agree": 1, "disagree": 0}}, "rev-vdW-DF2 against r²SCAN+rVV10": {"on_each_member's_sign": {"agree": 2, "disagree": 0}, "on_each_pair's_order": {"agree": 1, "disagree": 0}, "mean_difference": 0.09, "mean_absolute_difference_as_percent_of_the_mean_size": 36.7, "mean_absolute_difference_in_changes_between_members_as_percent_of_their_mean_size": 22.2}, "HSE06-D3(BJ) against r²SCAN+rVV10": {"on_each_member's_sign": {"agree": 2, "disagree": 0}, "on_each_pair's_order": {"agree": 1, "disagree": 0}, "mean_difference": 0.025, "mean_absolute_difference_as_percent_of_the_mean_size": 10.2, "mean_absolute_difference_in_changes_between_members_as_percent_of_their_mean_size": 11.1}, "ωB97M-V against r²SCAN+rVV10": {"on_each_member's_sign": {"agree": 2, "disagree": 0}, "on_each_pair's_order": {"agree": 1, "disagree": 0}, "mean_difference": 0.02, "mean_absolute_difference_as_percent_of_the_mean_size": 8.2, "mean_absolute_difference_in_changes_between_members_as_percent_of_their_mean_size": 44.4}, "RPBE against r²SCAN+rVV10": {"on_each_member's_sign": {"agree": 1, "disagree": 1}, "on_each_pair's_order": {"agree": 1, "disagree": 0}, "mean_difference": 0.28, "mean_absolute_difference_as_percent_of_the_mean_size": 114.3, "mean_absolute_difference_in_changes_between_members_as_percent_of_their_mean_size": 155.6}}}]}